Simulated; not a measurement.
{"film": "amorphous InGaZnO₄", "defect": "an oxygen vacancy", "method": "Plane-wave PAW DFT in VASP 6.6.1, with the potentials In_d, Ga_d_GW, Zn, O and H, at 450 eV, in a periodic amorphous cell of about 72 metal atoms, made self-consistent at the one k-point (¼, ¼, ¼). Each run begins with a rough one in PBEsol, which in a charged cell gives a BRMIX warning, as it starts from neutral atoms. Every run is a single point at a structure that r²SCAN relaxed in our DFT code, in a cell that a learned potential had quenched. A defect's structure is a minimum from a search about one site. It needn't be the lowest there, nor its charge the stable one. The cell has one defect for about 100 O, and a uniform background cancels any charge. Its O are matched to the perfect film's by the least movement, which also names any vacant site, and a distance from the defect is from the nearest of that site and its H. r²SCAN and LAK are meta-GGAs, and HSE06 is a screened hybrid. A quadrupole coupling, as NMR sees it, is C_Q = eQV_zz/h, where V_zz is the largest principal value in size of the electric field gradient at the nucleus, with the atoms at rest and no spin. η is that tensor's asymmetry, from 0 to 1, and near 1 the sign of C_Q means little. Q is 2.85783 for ²H, −25.58 for ¹⁷O, 772 for ¹¹⁵In, 107 for ⁷¹Ga and 122 for ⁶⁷Zn, in mb (Pyykkö, Mol. Phys. 116, 1328, 2018), the last good to 8%. The cores are frozen, so their polarisation is left out. The atoms described are any H, any hydroxyl's O, the nearest metal to any H on metal and, where electrons are trapped, the nearby metal or pair of metals whose spheres gain most s electrons in r²SCAN. Beside an H, those must also match the metals that hold the electrons in our DFT code. If that leaves no O or no metal, the most changed one is added, which is that within 4 Å whose 1s level the defect moves most, up or down. In, Ga and Zn count as bonded to O within 2.65, 2.35 and 2.5 Å, and to H within 2.45, 2.2 and 2.25, and H to O within 1.3.", "film's_making": "The film is modelled by 8 cubic, periodic and stoichiometric cells of 168 atoms, with no surface and no hydrogen of their own. A learned potential cooled each from a melt, at 10 K/ps from 1,900 to 700 K, at no pressure. r²SCAN relaxed the cells to zero pressure, though a cube keeps a shear stress of about 1 GPa, and aged them: it put a vacancy (neutral, and +2) or a proton at each O, or a hydride beside each metal atom, relaxed, undid that and relaxed again, and kept any form that was over 0.04 eV lower with no O–O or metal–metal bond. A wider search can still find lower ones. A sputtered or ALD film isn't made so, and its structure may differ.", "known_errors": "Against PySCF's r²SCAN with all electrons in 11 small molecules, the gradients at In, Ga and Zn were on average 10 to 12% too small with the usual potentials, and 2 to 4% with semicore ones, which free the next s and p shells. With either they were about 4% too small at O, and 3% too large at H. In four cells of amorphous InGaZnO₄, semicore potentials raised In's by 10%, Ga's by 9% and Zn's by 4%. No value here is corrected for that. In five defects' cells with the usual potentials, a cutoff of 600 eV or four k-points moved an element's in r²SCAN by under 1% on average. No larger cell was tried, and no second code has repeated a film.", "lab_check": "Against seven measured couplings of Zn, Ga and O in crystalline oxides and hydroxides, r²SCAN's median miss was 20%, which misses our bar of 15%, LAK's 20% and HSE06's 18%. r²SCAN's were 20 to 26% too small at three Ga, 43% at the one Zn, and up to 17% too large at three O. With semicore potentials, which we tried afterwards, its median miss was 18%. We found none at In or H, or in a film.", "series": "Quadrupole couplings: oxygen vacancies in amorphous InGaZnO₄", "cell": {"name": "cell 3, site 110", "atoms_with_no_defect": "In24 Ga24 Zn24 O96", "side_Å": 12.92, "film's_density_g/cm³": 5.84}, "charge": "+2", "metals_about_the_vacant_site_in_the_perfect_film": "In2Zn", "atoms_within_4_Å_of_the_defect_or_described_below,_by_their_numbers_in_this_cell,_xyz_in_Å": "the vacant site: 0.00 0.00 0.00; O 142: -0.21 -1.43 0.67; In 4: -0.79 -1.20 -1.24; O 166: -0.59 1.27 -1.47; In 6: -0.81 -0.15 2.14; Zn 62: 1.24 1.82 -1.01; O 103: 1.17 2.82 0.53; O 105: -0.01 1.62 2.83; O 77: -0.09 -0.83 -3.20; O 120: -1.89 2.58 0.89; O 87: 2.43 0.04 2.31; Ga 37: -1.78 2.69 -0.92; Ga 47: -0.29 3.06 1.69; O 157: -2.81 0.18 2.10; O 84: -0.29 -3.29 -1.38; In 18: 0.49 -3.57 0.52; O 127: 2.67 1.52 -2.18; O 154: -2.52 -1.67 -2.29; O 117: 2.42 -2.95 -0.37; In 10: -0.89 1.24 -3.58; O 148: -0.19 -1.37 3.69", "about_this_form": ["The film doesn't go back once this defect is undone, so its changes include a lasting rearrangement."], "nuclei": [{"nucleus": "¹⁷O of atom 166", "is": "the most changed O within 4 Å", "neighbours_(and_how_many_O_each_metal_has)": "Ga at 1.93 Å (4 O), Zn at 1.96 Å (3 O), In at 2.13 Å (5 O), In at 2.48 Å (5 O)", "from_the_defect_Å": 2.03, "in_the_perfect_film": "Ga at 1.91 Å (4 O), Zn at 2.02 Å (4 O), In at 2.04 Å (5 O), In at 2.41 Å (6 O)", "moved_from_there_Å": 1.19, "in_the_perfect_film_in_r²SCAN": {"C_Q_MHz": -2.24, "η": 0.73}, "C_Q_MHz": {"r²SCAN": -0.98, "LAK": -0.96, "HSE06": -1.01}, "η": {"r²SCAN": 0.35, "LAK": 0.08, "HSE06": 0.54}}, {"nucleus": "⁶⁷Zn of atom 62", "is": "the most changed metal within 4 Å", "neighbours": "O at 1.84, 1.87 and 1.96 Å; nearest metal Ga at 3.05 Å", "from_the_defect_Å": 2.42, "in_the_perfect_film": "O at 1.91, 1.96, 1.97 and 2.02 Å; nearest metal Ga at 3.23 Å", "moved_from_there_Å": 0.51, "in_the_perfect_film_in_r²SCAN": {"C_Q_MHz": 13.2, "η": 0.57}, "C_Q_MHz": {"r²SCAN": 52.0, "LAK": 53.0, "HSE06": 52.8}, "η": {"r²SCAN": 0.39, "LAK": 0.38, "HSE06": 0.42}}], "other_atoms_within_4_Å": {"columns": "the atom (and its neighbours), its distance from the defect in Å, C_Q in MHz in the perfect film in r²SCAN, the same here in r²SCAN, LAK and HSE06, and η here in r²SCAN", "rows": ["O 142 (In3, was In3Ga) 1.60 2.66 5.80 5.17 6.15 0.17", "In 4 (5 O) 1.90 -280 -371 -365 -395 0.27", "In 6 (4 O, was 5 O) 2.29 156 205 203 216 0.39", "O 103 (InGaZn) 3.10 5.06 5.44 4.99 5.65 0.16", "O 105 (In2GaZn) 3.26 -2.04 3.71 3.49 3.89 0.78", "O 77 (In3Zn) 3.31 -1.61 -0.88 -0.74 -0.90 0.35", "O 120 (InGa2) 3.32 5.84 5.33 4.94 5.59 0.14", "O 87 (In2Ga) 3.35 4.42 4.34 4.09 4.42 0.42", "Ga 37 (4 O) 3.35 21.0 -18.0 -18.0 -18.9 0.81", "Ga 47 (4 O) 3.51 11.0 -13.2 -13.2 -13.7 0.90", "O 157 (In2Ga) 3.52 3.69 4.24 3.95 4.43 0.52", "O 84 (In2Ga) 3.58 5.41 5.15 4.68 5.44 0.41", "In 18 (6 O) 3.64 -208 -329 -325 -347 0.33", "O 127 (GaZn2) 3.77 5.16 4.74 4.34 4.89 0.06", "O 154 (In2Ga) 3.79 6.27 6.24 5.83 6.46 0.27", "O 117 (In2Ga) 3.83 3.33 3.62 3.19 3.88 0.61", "In 10 (5 O) 3.89 233 123 122 129 0.80", "O 148 (In2Zn) 3.94 5.02 3.82 3.43 4.09 0.56"]}, "run_times": ["r²SCAN ground state, with core levels and field gradients, in VASP, 2 runs (167 to 168 atoms): 440 to 695 s each on 16 vCPUs (AMD EPYC).", "LAK ground state, with core levels and field gradients, in VASP (167 atoms): 710 s on 16 vCPUs (Intel Xeon).", "HSE06 ground state, with core levels and field gradients, in VASP (167 atoms): 3,386 s on 16 vCPUs (AMD EPYC)."]}